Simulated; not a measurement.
{"formula": "Al4SbAs3", "space_group": "P-43m", "property": "band gap under pressure", "method": {"name": "r²SCAN+rVV10, from cells of slightly less and more volume with the shape and atoms relaxed, at 0 K", "program": "dft", "known_error": "In our tests of r²SCAN on nine mostly stiff crystals without moments, the gap's dE/d ln V was on average 1.0 eV from the measured one and its dE/dP 7 meV per GPa, though a soft crystal's error per GPa can be many times that."}, "notes": ["The slopes leave out spin–orbit coupling, which can change them.", "The remaining notes are on the crystal's structure and ground state.", "Without spin–orbit coupling, a narrow gap in r²SCAN+rVV10 of a compound of Sb, Te, Hg or Tl can be too wide as well as too narrow.", "With spin–orbit coupling a gap in r²SCAN+rVV10 is usually too narrow, so it needn't be nearer the real one than the gap without."], "caution": "Some of these results are doubtful; see the notes after them.", "structure": {"cell": {"a": 5.79}, "sites": [["Al", "4e", 0.2591, 0.2591, 0.2591], ["Sb", "1a", 0, 0, 0], ["As", "3c", 0, 0.5, 0.5]], "relaxed_in": "r²SCAN+rVV10", "starting_structure": "an ordered model of a disordered alloy, made by putting other elements into a structure from the Materials Project or the Crystallography Open Database and relaxing it with the learned potential PET-OMat"}, "values": {"gap_slope_with_pressure_meV_per_GPa": -10.3, "gap_slope_with_log_volume_eV": 0.73, "least_direct_gap_slope_with_log_volume_eV": 0.73, "hydrostatic_bulk_modulus_GPa": 71.1}, "ground_state": {"method": "r²SCAN+rVV10", "program": "dft", "energy_above_hull_meV_per_atom": 30, "band_gap_eV": 1.06, "band_gap_with_spin_orbit_eV": 0.92, "magnetic_order": "none"}, "notes_on_the_results": {"notes": ["With 2% less and more volume (steps of 0.02 in ln V), and the shape and atoms relaxed, the pressure changes by +1.48 and −1.36 GPa, which is a bulk modulus of 71.1 GPa.", "The r²SCAN+rVV10 gap changes by −16 meV when squeezed and by +13 meV when stretched, so dE/d ln V is 0.73 eV and dE/dP is −10.3 meV per GPa.", "The gap stays direct, so the least direct gap has nearly the same slope.", "A slope of under 1 eV in the volume is within the method's error, so even its sign is unsure."]}, "run_times": {"this_property": ["r²SCAN+rVV10 relaxation in a fixed cell, 3 runs (8 atoms, 256 k-points): from 13 s (2 steps) to 20 s (3 steps) on 4 vCPUs (AMD EPYC), summing to 48 s.", "r²SCAN+rVV10 single point with band energies, 3 runs (8 atoms, 54 k-points, bands at 26 k-points): 7 to 8 s each on 4 vCPUs (AMD EPYC), summing to 23 s.", "Together these used 4.7 vCPU-minutes."]}}